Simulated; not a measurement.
{"material": "Pb(111) on B-ended TaB₂(0001) (aluminium diboride structure)", "family": "metal films on borides", "design": {"metal": "Pb(111)", "substrate": "TaB2(0001):B"}, "interface": "Pb(111) on B-ended TaB₂(0001) (aluminium diboride structure)", "metal_structure": "fcc", "model": "A clean film on a clean face, at 0 K. It is strained to a common cell with at least six of its atoms to a layer, and never to a smaller one or a multiple of that, even where the two lattices match, so it usually meets the face at many different sites. The work of adhesion is the work to part them, or twice the metal's surface energy if that is less. The contact angle follows from it by the Young–Dupré equation.", "method": "r²SCAN+rVV10 with PAW at 450 eV, in the DFT code. The learned potential PET-MAD searched for the face's reconstruction and the film's placing, and DFT relaxed the lowest that it found, with the ceramic's lower half held and the film's outer layers rigid. There is no dipole correction. Each material's crystal and surface energy, and an insulator's band edges, were calculated once beforehand, and aren't among this design's timed runs.", "check_against_measurements": {"summary": "The work of adhesion was compared with published wetting, mostly read at second hand (Samsonov 1973, Passerone 2006 and 2007, and others). Nearly all is of liquid drops, whose works were divided by 0.78, the median ratio of the liquids' measured tensions to the calculated surface energies. On 18 pairs, changes were 1.21 J/m² off, against 1.36 for predicting none. All 18 were calculated to wet fully, though 13 were measured at over 90°, perhaps on oxidised faces. Each value is then twice the metal's surface energy, whatever the substrate. With one disputed pair, Cu on TiB₂, the method is no better than predicting no change. The height is unchecked. Those pairs are all on TiB₂, ZrB₂ and HfB₂, so the other borides are unchecked, as are films of Sb, Bi and compounds.", "properties": {"work of adhesion": {"bar": "missed, with an error in a change of 1.21 J/m² where at most 0.45 was allowed, and 55% of signs right where 80% were needed", "least_change_taken_as_resolved": "1.3 J/m²"}}}, "work_of_adhesion_J_per_m2": 0.93, "work_to_part_J_per_m2": 1.33, "work_to_part_before_sides_relax_J_per_m2": 1.5, "work_to_part_by_PET_MAD_J_per_m2": 0.81, "given_back_as_sides_relax_J_per_m2": {"film": 0.16, "ceramic": 0.01}, "contact_angle_degrees": 0, "metal_surface_energy_J_per_m2": 0.47, "ceramic_surface_energy_mean_of_both_faces_J_per_m2": 2.98, "first_layer_above_highest_ceramic_atom_angstrom": 2.56, "first_layer_to_nearest_ceramic_atom": {"Pb–B": {"least_angstrom": 2.67, "mean_angstrom": 2.7, "film_atoms": 7, "film_atoms_near_the_least": 7, "near_means_within_angstrom": 0.35}, "Pb–Ta": {"least_angstrom": 3.93, "mean_angstrom": 4.41, "film_atoms": 7, "film_atoms_near_the_least": 1, "near_means_within_angstrom": 0.35}}, "in_the_top_angstrom_of_a_cell_of_the_bare_face": "2 B", "area_angstrom2": 74.2, "film_principal_strains": [-0.001, -0.001], "angle_as_laid_between_film_shortest_in_plane_bond_and_face_shortest_repeat_degrees": 19.1, "k_mesh": [3, 3, 1], "structure_relaxed_by_PET_MAD": {"cell_angstrom": [[9.259, 0.0, 0.0], [4.629, 8.018, 0.0], [0.0, 0.0, 30.571]], "elements": ["B", "B", "B", "B", "B", "B", "B", "B", "B", "B", "B", "B", "B", "B", "B", "B", "B", "B", "Ta", "Ta", "Ta", "Ta", "Ta", "Ta", "Ta", "Ta", "Ta", "B", "B", "B", "B", "B", "B", "B", "B", "B", "B", "B", "B", "B", "B", "B", "B", "B", "B", "Ta", "Ta", "Ta", "Ta", "Ta", "Ta", "Ta", "Ta", "Ta", "B", "B", "B", "B", "B", "B", "B", "B", "B", "B", "B", "B", "B", "B", "B", "B", "B", "B", "Ta", "Ta", "Ta", "Ta", "Ta", "Ta", "Ta", "Ta", "Ta", "Pb", "Pb", "Pb", "Pb", "Pb", "Pb", "Pb", "Pb", "Pb", "Pb", "Pb", "Pb", "Pb", "Pb", "Pb", "Pb", "Pb", "Pb", "Pb", "Pb", "Pb", "Pb", "Pb", "Pb", "Pb", "Pb", "Pb", "Pb"], "positions_angstrom": [[4.63, 6.238, 13.673], [1.55, 0.894, 13.656], [3.089, 3.563, 13.675], [7.712, 6.24, 13.66], [4.632, 0.884, 13.654], [6.17, 3.564, 13.679], [10.804, 6.234, 13.677], [7.719, 0.886, 13.679], [9.263, 3.566, 13.678], [6.174, 7.134, 13.66], [3.092, 1.779, 13.653], [4.635, 4.453, 13.677], [9.255, 7.125, 13.658], [6.174, 1.781, 13.677], [7.714, 4.454, 13.676], [12.346, 7.131, 13.679], [9.261, 1.783, 13.674], [10.8, 4.45, 13.681], [0.003, -0.002, 11.996], [1.54, 2.669, 11.996], [3.085, 5.345, 12.01], [3.085, 0.001, 11.954], [4.624, 2.672, 11.996], [6.174, 5.348, 11.998], [6.169, 0.002, 11.999], [7.715, 2.672, 12.01], [9.257, 5.349, 12.0], [4.626, 6.236, 10.336], [1.538, 0.894, 10.327], [3.086, 3.568, 10.335], [7.714, 6.233, 10.328], [4.633, 0.893, 10.328], [6.172, 3.564, 10.335], [10.803, 6.236, 10.336], [7.715, 0.892, 10.335], [9.257, 3.565, 10.335], [6.168, 7.126, 10.327], [3.086, 1.787, 10.326], [4.629, 4.456, 10.335], [9.262, 7.125, 10.327], [6.174, 1.783, 10.335], [7.715, 4.452, 10.335], [12.344, 7.128, 10.335], [9.256, 1.784, 10.334], [10.802, 4.455, 10.334], [0.0, 0.0, 8.665], [1.543, 2.673, 8.665], [3.086, 5.346, 8.665], [3.086, 0.0, 8.665], [4.629, 2.673, 8.665], [6.172, 5.346, 8.665], [6.172, 0.0, 8.665], [7.716, 2.673, 8.665], [9.259, 5.346, 8.665], [4.628, 6.236, 7.003], [1.542, 0.89, 7.003], [3.085, 3.563, 7.003], [7.715, 6.236, 7.003], [4.628, 0.89, 7.003], [6.172, 3.563, 7.003], [10.801, 6.236, 7.003], [7.715, 0.89, 7.003], [9.258, 3.563, 7.003], [6.173, 7.128, 7.002], [3.087, 1.782, 7.002], [4.63, 4.455, 7.002], [9.26, 7.128, 7.002], [6.173, 1.782, 7.002], [7.716, 4.455, 7.002], [12.346, 7.128, 7.002], [9.26, 1.782, 7.002], [10.803, 4.455, 7.002], [4.629, 8.018, 5.5], [1.543, 2.673, 5.5], [3.086, 5.345, 5.5], [7.715, 8.018, 5.5], [4.629, 2.673, 5.5], [6.172, 5.345, 5.5], [10.802, 8.018, 5.5], [7.715, 2.673, 5.5], [9.259, 5.345, 5.5], [17.668, 11.565, 16.175], [14.319, 10.365, 16.17], [20.38, 9.281, 16.19], [17.039, 8.075, 15.818], [18.347, 14.88, 16.173], [24.382, 13.818, 16.194], [21.058, 12.594, 16.19], [19.691, 11.137, 19.314], [16.387, 9.985, 19.289], [13.08, 8.844, 19.314], [19.025, 7.703, 19.286], [20.359, 14.574, 19.293], [17.048, 13.428, 19.305], [23.002, 12.281, 19.315], [21.67, 10.767, 22.211], [18.363, 9.622, 22.211], [15.056, 8.476, 22.211], [11.75, 7.331, 22.211], [22.331, 14.204, 22.211], [19.025, 13.058, 22.211], [15.718, 11.913, 22.211], [17.702, 11.531, 25.071], [14.395, 10.386, 25.071], [20.347, 9.24, 25.071], [17.041, 8.095, 25.071], [18.363, 14.967, 25.071], [24.315, 13.822, 25.071], [21.009, 12.676, 25.071]]}, "structure_relaxed_by_DFT": {"cell_angstrom": [[9.259, 0.0, 0.0], [4.629, 8.018, 0.0], [0.0, 0.0, 30.571]], "elements": ["B", "B", "B", "B", "B", "B", "B", "B", "B", "B", "B", "B", "B", "B", "B", "B", "B", "B", "Ta", "Ta", "Ta", "Ta", "Ta", "Ta", "Ta", "Ta", "Ta", "B", "B", "B", "B", "B", "B", "B", "B", "B", "B", "B", "B", "B", "B", "B", "B", "B", "B", "Ta", "Ta", "Ta", "Ta", "Ta", "Ta", "Ta", "Ta", "Ta", "B", "B", "B", "B", "B", "B", "B", "B", "B", "B", "B", "B", "B", "B", "B", "B", "B", "B", "Ta", "Ta", "Ta", "Ta", "Ta", "Ta", "Ta", "Ta", "Ta", "Pb", "Pb", "Pb", "Pb", "Pb", "Pb", "Pb", "Pb", "Pb", "Pb", "Pb", "Pb", "Pb", "Pb", "Pb", "Pb", "Pb", "Pb", "Pb", "Pb", "Pb", "Pb", "Pb", "Pb", "Pb", "Pb", "Pb", "Pb"], "positions_angstrom": [[4.634, 6.241, 13.613], [1.556, 0.887, 13.585], [3.089, 3.56, 13.614], [7.715, 6.25, 13.586], [4.622, 0.885, 13.583], [6.167, 3.567, 13.61], [10.799, 6.238, 13.616], [7.718, 0.885, 13.613], [9.266, 3.569, 13.612], [6.184, 7.136, 13.584], [3.089, 1.771, 13.582], [4.636, 4.451, 13.612], [9.248, 7.133, 13.584], [6.171, 1.779, 13.618], [7.714, 4.46, 13.616], [12.348, 7.136, 13.61], [9.266, 1.782, 13.616], [10.797, 4.452, 13.611], [0.005, -0.001, 11.951], [1.545, 2.672, 11.951], [3.087, 5.346, 11.971], [3.087, 0.001, 11.887], [4.627, 2.67, 11.951], [6.175, 5.348, 11.952], [6.172, 0.001, 11.953], [7.717, 2.673, 11.974], [9.259, 5.351, 11.953], [4.627, 6.236, 10.319], [1.54, 0.895, 10.31], [3.088, 3.567, 10.319], [7.715, 6.232, 10.311], [4.635, 0.892, 10.31], [6.174, 3.563, 10.324], [10.805, 6.235, 10.319], [7.717, 0.892, 10.324], [9.259, 3.564, 10.324], [6.168, 7.126, 10.31], [3.088, 1.787, 10.309], [4.63, 4.456, 10.324], [9.263, 7.124, 10.31], [6.176, 1.783, 10.319], [7.716, 4.452, 10.32], [12.345, 7.127, 10.324], [9.257, 1.785, 10.319], [10.803, 4.455, 10.323], [0.0, 0.0, 8.665], [1.543, 2.673, 8.665], [3.086, 5.346, 8.665], [3.086, 0.0, 8.665], [4.629, 2.673, 8.665], [6.172, 5.346, 8.665], [6.172, 0.0, 8.665], [7.716, 2.673, 8.665], [9.259, 5.346, 8.665], [4.628, 6.236, 7.003], [1.542, 0.89, 7.003], [3.085, 3.563, 7.003], [7.715, 6.236, 7.003], [4.628, 0.89, 7.003], [6.172, 3.563, 7.003], [10.801, 6.236, 7.003], [7.715, 0.89, 7.003], [9.258, 3.563, 7.003], [6.173, 7.128, 7.002], [3.087, 1.782, 7.002], [4.63, 4.455, 7.002], [9.26, 7.128, 7.002], [6.173, 1.782, 7.002], [7.716, 4.455, 7.002], [12.346, 7.128, 7.002], [9.26, 1.782, 7.002], [10.803, 4.455, 7.002], [4.629, 8.018, 5.5], [1.543, 2.673, 5.5], [3.086, 5.345, 5.5], [7.715, 8.018, 5.5], [4.629, 2.673, 5.5], [6.172, 5.345, 5.5], [10.802, 8.018, 5.5], [7.715, 2.673, 5.5], [9.259, 5.345, 5.5], [17.517, 11.56, 16.236], [14.221, 10.31, 16.239], [20.335, 9.329, 16.256], [17.026, 8.073, 15.82], [18.347, 14.755, 16.227], [24.408, 13.88, 16.24], [21.067, 12.556, 16.246], [19.68, 11.128, 19.27], [16.367, 9.949, 19.252], [13.06, 8.826, 19.269], [18.99, 7.709, 19.26], [20.374, 14.574, 19.258], [17.036, 13.416, 19.305], [22.991, 12.259, 19.262], [21.67, 10.761, 22.074], [18.363, 9.616, 22.074], [15.056, 8.47, 22.074], [11.749, 7.325, 22.074], [22.331, 14.198, 22.074], [19.024, 13.052, 22.074], [15.718, 11.907, 22.074], [17.702, 11.525, 24.934], [14.395, 10.38, 24.934], [20.347, 9.234, 24.934], [17.04, 8.089, 24.934], [18.363, 14.961, 24.934], [24.315, 13.816, 24.934], [21.008, 12.67, 24.934]]}, "work_of_adhesion_is_capped": "The calculated work to part is larger than the metal's own work of cohesion, so the work of adhesion is the latter. The work to part is the interface's, and a margin of under about 0.1 J/m² doesn't settle which would break first.", "run_times": ["search of a film's placings with PET-MAD (109 atoms): 33 s on 16 vCPUs (Intel Xeon).", "r²SCAN+rVV10 relaxation of a slab, 5 runs (28 to 109 atoms): 36 to 432 s each on 16 vCPUs (AMD EPYC, Intel Xeon)."]}